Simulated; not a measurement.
{"formula": "YMg4Pd15", "space_group": "P4/mmm", "property": "electric field gradients and quadrupole couplings", "method": {"name": "r²SCAN", "program": "our DFT code", "known_error": "In our tests on 74 crystals, 83 quadrupole couplings of various elements lay typically 10% from the measured ones, and within 25% four times in five, though small ones can be far off."}, "notes": ["The gradients are for atoms at rest. Vzz is the tensor's principal value of largest size. A coupling is the size of eQVzz/h, for the isotope's tabulated quadrupole moment Q (Stone, IAEA, INDC(NDS)-0833, 2021). A site's number counts its element's sites in the structure's order."], "caution": "Some of these results are doubtful; see the notes after them.", "structure": {"cell": {"a": 3.998, "c": 19.538}, "sites": [["Y", "1a", 0, 0, 0], ["Mg", "2g", 0, 0, 0.2066], ["Mg", "2g", 0, 0, 0.4018], ["Pd", "1c", 0.5, 0.5, 0], ["Pd", "2e", 0, 0.5, 0.5], ["Pd", "2h", 0.5, 0.5, 0.206], ["Pd", "2h", 0.5, 0.5, 0.4026], ["Pd", "4i", 0, 0.5, 0.1078], ["Pd", "4i", 0, 0.5, 0.3044]], "relaxed_in": "r²SCAN", "starting_structure": "a calculated one from the Alexandria database"}, "values": {"sites": {"Y": {"Vzz_1e21_V_per_m2": -0.76, "asymmetry": 0.0}, "Mg1": {"Vzz_1e21_V_per_m2": -0.07, "asymmetry": 0.0, "Vzz_axis": "along c", "isotope": "25Mg", "quadrupole_coupling_size_MHz": 0.322, "highest_NQR_line_MHz": 0.097}, "Mg2": {"Vzz_1e21_V_per_m2": -0.06, "asymmetry": 0.0, "Vzz_axis": "along c", "isotope": "25Mg", "quadrupole_coupling_size_MHz": 0.283, "highest_NQR_line_MHz": 0.085}, "Pd1": {"Vzz_1e21_V_per_m2": -13.2, "asymmetry": 0.0, "isotope": "105Pd", "quadrupole_coupling_size_MHz": 211, "highest_NQR_line_MHz": 63.4}, "Pd2": {"Vzz_1e21_V_per_m2": -4.82, "asymmetry": 0.49, "isotope": "105Pd", "quadrupole_coupling_size_MHz": 77.0, "highest_NQR_line_MHz": 22.1}, "Pd3": {"Vzz_1e21_V_per_m2": -3.44, "asymmetry": 0.0, "isotope": "105Pd", "quadrupole_coupling_size_MHz": 54.9, "highest_NQR_line_MHz": 16.5}, "Pd4": {"Vzz_1e21_V_per_m2": -2.88, "asymmetry": 0.0, "isotope": "105Pd", "quadrupole_coupling_size_MHz": 46.0, "highest_NQR_line_MHz": 13.8}, "Pd5": {"Vzz_1e21_V_per_m2": -7.05, "asymmetry": 0.21, "isotope": "105Pd", "quadrupole_coupling_size_MHz": 112, "highest_NQR_line_MHz": 33.5}, "Pd6": {"Vzz_1e21_V_per_m2": -4.5, "asymmetry": 0.21, "isotope": "105Pd", "quadrupole_coupling_size_MHz": 71.8, "highest_NQR_line_MHz": 21.4}}}, "ground_state": {"method": "r²SCAN", "program": "our DFT code", "energy_above_hull_meV_per_atom": 15, "magnetic_order": "none"}, "notes_on_the_results": {"notes": ["At Mg2, a coarser mesh of k-points changes the gradient by 10%.", "The gradient at Pd1, Pd2, Pd3, Pd4, Pd5 and Pd6 is what is left of large parts that cancel. In our repeats of gradients over 0.3 × 10²¹ V/m² that passed our other checks, our DFT code's and VASP's sizes differed by over a quarter at 3 of 36 sites of Pd and 12 of 55 of Pt.", "At Y, Pd1, Pd2, Pd3, Pd4, Pd5 and Pd6, a coarser mesh of k-points may change the gradient by up to a quarter, or by 0.04 × 10²¹ V/m² where it is small."]}, "run_times": {"this_property": ["Our DFT code, r²SCAN single point with electric field gradients, 2 runs (20 atoms): 17 s (324 k-points) and 38 s (676 k-points) on 16 vCPUs (Intel Xeon)."]}}